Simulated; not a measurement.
{"series": "on bare Cu(111): SiH₄ loses one H after another, the first as it arrives from the gas", "what_changes": "the number of ligands already lost", "about": "These values are gathered from the members' own records, and the series may have further members that aren't given here. A pair of members is compared in the methods that have both. The methods disagree on it if two put it in opposite orders, each by more than any stated margin, and it's otherwise too close to tell if one is within that margin. Signs are counted likewise. A percentage is null where the mean size is within the margin. Agreement between methods doesn't show that they're right.", "quantities": [{"quantity": "the barrier from the lowest earlier minimum on the surface to the saddle, in eV", "methods_and_checks": [{"for": ["0"], "about": "Plane-wave PAW DFT on slabs in the DFT code, with no zero-point terms. A learned potential proposed the structures, r²SCAN+rVV10 converged them, and any other method is a single point on those. This sort of step missed our check against measurements. Against 10 barriers from the gas to the dissociation of H₂, CH₄ and NH₃ on elemental metals, derived from experiments, r²SCAN+rVV10 was off by 0.34 eV on average (55% of their mean size), and too low in 9. Of 24 differences over 0.3 eV between those cases, r²SCAN+rVV10 had the right sign in 24, and was off by 0.26 eV (35%) on average. Most of the references are for a rigid face, where ours relaxes. That of H₂ on Ru is on the way in from the gas, where ours is a later saddle. No precursor was checked. RPBE has no dispersion term, so can put a state that dispersion binds, as it does a large adsorbed molecule, far too high. The methods' agreement is therefore also counted without it."}, {"for": ["1", "2"], "about": "Plane-wave PAW DFT on slabs in the DFT code, with no zero-point terms. A learned potential proposed the structures, r²SCAN+rVV10 converged them, and any other method is a single point on those. This sort of step hasn't been checked against measurements. Where 17 of our saddles' energies from the gas were set against experiments, mostly for small molecules on silicon and metals, r²SCAN+rVV10 was off by 0.38 eV on average (70% of their mean size), and too low in 16. On the same structures the error was 0.30 eV (55%) in rev-vdW-DF2, 0.28 eV (51%) in RPBE. RPBE has no dispersion term, so can put a state that dispersion binds, as it does a large adsorbed molecule, far too high. The methods' agreement is therefore also counted without it."}], "members": [{"member": "0", "r²SCAN+rVV10": 0.01, "rev-vdW-DF2": 0.02, "RPBE": 0.02}, {"member": "1", "r²SCAN+rVV10": 0.28, "rev-vdW-DF2": 0.38, "RPBE": 0.5}, {"member": "2", "r²SCAN+rVV10": 0.18, "rev-vdW-DF2": 0.22, "RPBE": 0.24}], "agreement": {"margin": 0.03, "all methods but RPBE": {"on_each_member's_sign": {"agree": 2, "disagree": 0, "too_close_to_tell": 1}, "on_each_pair's_order": {"agree": 3, "disagree": 0}}, "all methods": {"on_each_member's_sign": {"agree": 2, "disagree": 0, "too_close_to_tell": 1}, "on_each_pair's_order": {"agree": 3, "disagree": 0}}, "rev-vdW-DF2 against r²SCAN+rVV10": {"on_each_member's_sign": {"agree": 2, "disagree": 0, "too_close_to_tell": 1}, "on_each_pair's_order": {"agree": 3, "disagree": 0}, "mean_difference": 0.05, "mean_absolute_difference_as_percent_of_the_mean_size": 31.9, "mean_absolute_difference_in_changes_between_members_as_percent_of_their_mean_size": 33.3}, "RPBE against r²SCAN+rVV10": {"on_each_member's_sign": {"agree": 2, "disagree": 0, "too_close_to_tell": 1}, "on_each_pair's_order": {"agree": 3, "disagree": 0}, "mean_difference": 0.0967, "mean_absolute_difference_as_percent_of_the_mean_size": 61.7, "mean_absolute_difference_in_changes_between_members_as_percent_of_their_mean_size": 77.8}}}, {"quantity": "the largest rise on the whole way from the reactants to the products, any desorption included, in eV", "methods_and_checks": [{"for": ["0"], "about": "Plane-wave PAW DFT on slabs in the DFT code, with no zero-point terms. A learned potential proposed the structures, r²SCAN+rVV10 converged them, and any other method is a single point on those. This sort of step missed our check against measurements. Against 10 barriers from the gas to the dissociation of H₂, CH₄ and NH₃ on elemental metals, derived from experiments, r²SCAN+rVV10 was off by 0.34 eV on average (55% of their mean size), and too low in 9. Of 24 differences over 0.3 eV between those cases, r²SCAN+rVV10 had the right sign in 24, and was off by 0.26 eV (35%) on average. Most of the references are for a rigid face, where ours relaxes. That of H₂ on Ru is on the way in from the gas, where ours is a later saddle. No precursor was checked. RPBE has no dispersion term, so can put a state that dispersion binds, as it does a large adsorbed molecule, far too high. The methods' agreement is therefore also counted without it."}, {"for": ["1", "2"], "about": "Plane-wave PAW DFT on slabs in the DFT code, with no zero-point terms. A learned potential proposed the structures, r²SCAN+rVV10 converged them, and any other method is a single point on those. This sort of step hasn't been checked against measurements. Where 17 of our saddles' energies from the gas were set against experiments, mostly for small molecules on silicon and metals, r²SCAN+rVV10 was off by 0.38 eV on average (70% of their mean size), and too low in 16. On the same structures the error was 0.30 eV (55%) in rev-vdW-DF2, 0.28 eV (51%) in RPBE. RPBE has no dispersion term, so can put a state that dispersion binds, as it does a large adsorbed molecule, far too high. The methods' agreement is therefore also counted without it."}], "members": [{"member": "0", "r²SCAN+rVV10": 0.01, "rev-vdW-DF2": 0.02, "RPBE": 0.47}, {"member": "1", "r²SCAN+rVV10": 0.28, "rev-vdW-DF2": 0.38, "RPBE": 0.5}, {"member": "2", "r²SCAN+rVV10": 0.18, "rev-vdW-DF2": 0.22, "RPBE": 0.24}], "agreement": {"margin": 0.03, "all methods but RPBE": {"on_each_member's_sign": {"agree": 2, "disagree": 0, "too_close_to_tell": 1}, "on_each_pair's_order": {"agree": 3, "disagree": 0}}, "all methods": {"on_each_member's_sign": {"agree": 2, "disagree": 0, "too_close_to_tell": 1}, "on_each_pair's_order": {"agree": 1, "disagree": 1, "too_close_to_tell": 1}}, "rev-vdW-DF2 against r²SCAN+rVV10": {"on_each_member's_sign": {"agree": 2, "disagree": 0, "too_close_to_tell": 1}, "on_each_pair's_order": {"agree": 3, "disagree": 0}, "mean_difference": 0.05, "mean_absolute_difference_as_percent_of_the_mean_size": 31.9, "mean_absolute_difference_in_changes_between_members_as_percent_of_their_mean_size": 33.3}, "RPBE against r²SCAN+rVV10": {"on_each_member's_sign": {"agree": 2, "disagree": 0, "too_close_to_tell": 1}, "on_each_pair's_order": {"agree": 1, "disagree": 1, "too_close_to_tell": 1}, "mean_difference": 0.247, "mean_absolute_difference_as_percent_of_the_mean_size": 157.4, "mean_absolute_difference_in_changes_between_members_as_percent_of_their_mean_size": 148.1}}}, {"quantity": "the reaction energy, in eV", "methods_and_checks": [{"for": ["0"], "about": "Plane-wave PAW DFT on slabs in the DFT code, with no zero-point terms. A learned potential proposed the structures, r²SCAN+rVV10 converged them, and any other method is a single point on those. This sort of step missed our check against measurements. Against 10 barriers from the gas to the dissociation of H₂, CH₄ and NH₃ on elemental metals, derived from experiments, r²SCAN+rVV10 was off by 0.34 eV on average (55% of their mean size), and too low in 9. Of 24 differences over 0.3 eV between those cases, r²SCAN+rVV10 had the right sign in 24, and was off by 0.26 eV (35%) on average. Most of the references are for a rigid face, where ours relaxes. That of H₂ on Ru is on the way in from the gas, where ours is a later saddle. No precursor was checked. RPBE has no dispersion term, so can put a state that dispersion binds, as it does a large adsorbed molecule, far too high. The methods' agreement is therefore also counted without it."}, {"for": ["1", "2"], "about": "Plane-wave PAW DFT on slabs in the DFT code, with no zero-point terms. A learned potential proposed the structures, r²SCAN+rVV10 converged them, and any other method is a single point on those. This sort of step hasn't been checked against measurements. Where 17 of our saddles' energies from the gas were set against experiments, mostly for small molecules on silicon and metals, r²SCAN+rVV10 was off by 0.38 eV on average (70% of their mean size), and too low in 16. On the same structures the error was 0.30 eV (55%) in rev-vdW-DF2, 0.28 eV (51%) in RPBE. RPBE has no dispersion term, so can put a state that dispersion binds, as it does a large adsorbed molecule, far too high. The methods' agreement is therefore also counted without it."}], "members": [{"member": "0", "r²SCAN+rVV10": -1.11, "rev-vdW-DF2": -0.68, "RPBE": -0.04}, {"member": "1", "r²SCAN+rVV10": -0.01, "rev-vdW-DF2": 0.12, "RPBE": 0.22}, {"member": "2", "r²SCAN+rVV10": -0.16, "rev-vdW-DF2": -0.08, "RPBE": -0.04}], "agreement": {"margin": 0.03, "all methods but RPBE": {"on_each_member's_sign": {"agree": 2, "disagree": 0, "too_close_to_tell": 1}, "on_each_pair's_order": {"agree": 3, "disagree": 0}}, "all methods": {"on_each_member's_sign": {"agree": 2, "disagree": 0, "too_close_to_tell": 1}, "on_each_pair's_order": {"agree": 2, "disagree": 0, "too_close_to_tell": 1}}, "rev-vdW-DF2 against r²SCAN+rVV10": {"on_each_member's_sign": {"agree": 2, "disagree": 0, "too_close_to_tell": 1}, "on_each_pair's_order": {"agree": 3, "disagree": 0}, "mean_difference": 0.213, "mean_absolute_difference_as_percent_of_the_mean_size": 50.0, "mean_absolute_difference_in_changes_between_members_as_percent_of_their_mean_size": 31.8}, "RPBE against r²SCAN+rVV10": {"on_each_member's_sign": {"agree": 2, "disagree": 0, "too_close_to_tell": 1}, "on_each_pair's_order": {"agree": 2, "disagree": 0, "too_close_to_tell": 1}, "mean_difference": 0.473, "mean_absolute_difference_as_percent_of_the_mean_size": 110.9, "mean_absolute_difference_in_changes_between_members_as_percent_of_their_mean_size": 86.4}}}]}